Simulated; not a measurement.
{"material": "amorphous B₄₅C₄₀N₁₅ at 2.790 g/cm³", "family": "covalent amorphous films", "design": {"base": "B", "second": "N", "second_percent": 15, "third": "C", "third_percent": 40, "fourth": null, "fourth_percent": 0, "packing": 88}, "nominal_atomic_percent": {"B": 45.0, "C": 40.0, "N": 15.0}, "method": "Learned potentials (NEPs) cooled 6 melts of about 100 atoms (starting temperature 4000 to 4600 K) at 9 to 35 K/ps, at the design's density. Of several coolings of each, the amorphous one of lowest energy was annealed by the learned potential PET-MAD. The amorphous ones were 5 from NEP89. r²SCAN+rVV10 then relaxed each glass's atoms at 0 K. Springs hindered gas molecules from forming while it was hot, and where there is Si they also hinder any O from bonding to C or H. The density is an input. So fast a quench leaves far more dangling bonds than a real film has, and the composition may really crystallise or unmix. VASP then calculated the cells in r²SCAN+rVV10 at one k-point, without spin. A cell counts as relaxed if no force is over 0.15 eV/Å. A learned potential proposes how the ions follow a strain or a field, and directions in which it slides are pinned. That can leave one cell's modulus a fifth too high. The moduli are Voigt's averages, an upper bound. Neighbours are counted within 0.4 Å of the sum of their covalent radii but not across four-membered rings, and their means are over the atoms other than hydrogen. The mean bond length averages each kind of bond's median, and leaves out bonds to hydrogen. The formation energy is from the elements' crystals and molecules, whose runs had their own cutoff and k-meshes, with no correction. The electrons' responses are plain r²SCAN's. The spectrum is of independent electrons on a finer mesh, with the empty bands raised by HSE06's shift. The index is at 633 nm, from ε∞ in a finite field, with that spectrum's dispersion. A defect's absorption can pull a cell's index below √ε∞.", "check_against_measurements": {"summary": "Against measurements on deposited films, at their measured densities, this method's mean error, and its root-mean-square error in a change, were: Young's modulus 15% high and 31% (9 cases, and 4 with no value); index 31% high and 76% (10 cases, and 7 with no value); dielectric constant κ 4% low and 23% (13 cases, and 1 with no value). Over amorphous materials of all sorts, they were 1% high and 2% for 50 bond lengths, and 1% high and 13% for 53 coordination numbers. The index did no better than predicting no change. No formation energy or thermal conductivity was compared.", "properties": {"Young's modulus": {"bar": "missed, with an error in a change of 31%, against a bar of 22% and 143% for predicting no change", "least_change_taken_as_resolved": "37%"}, "dielectric constant κ": {"bar": "missed, with an error in a change of 23%, against a bar of 15% and 40% for predicting no change", "least_change_taken_as_resolved": "27%"}, "mean bond length": {"bar": "missed, with an error in a change of 2.7% among films, against a bar of 2% and 22% for predicting no change", "least_change_taken_as_resolved": "4%"}, "mean coordination number": {"bar": "missed, with an error in a change of 13% (15% among films), against a bar of 10% and 69% for predicting no change", "least_change_taken_as_resolved": "17%"}}, "failed": {"refractive index": "an error in a change of 76%, against a bar of 3.5% and 18% for predicting no change"}}, "caution": "Some of these results are doubtful; see the notes after them.", "density_g_per_cm3": {"mean": 2.79, "standard_error": 0.0, "cells": 5}, "youngs_modulus_gpa": {"mean": 414.464, "standard_error": 7.65, "cells": 4}, "refractive_index": {"mean": 2.93, "standard_error": 0.062, "cells": 3}, "static_dielectric_constant": {"mean": 11.567, "standard_error": 0.627, "cells": 3}, "mean_coordination": {"mean": 3.776, "standard_error": 0.039, "cells": 5}, "mean_bond_length_angstrom": {"mean": 1.568, "standard_error": 0.003, "cells": 5}, "formation_energy_ev_per_atom": {"mean": 0.025, "standard_error": 0.014, "cells": 5}, "pressure_gpa": {"mean": 8.976, "standard_error": 0.649, "cells": 5}, "reuss_lower_bound_on_youngs_modulus_gpa": 390.713, "neighbours": {"B": {"B": {"number": 0.596, "median_distance_angstrom": 1.822}, "C": {"number": 2.018, "median_distance_angstrom": 1.583}, "N": {"number": 1.16, "median_distance_angstrom": 1.515}}, "C": {"B": {"number": 2.27, "median_distance_angstrom": 1.583}, "C": {"number": 1.55, "median_distance_angstrom": 1.507}, "N": {"number": 0.035, "median_distance_angstrom": 1.516}}, "N": {"B": {"number": 3.48, "median_distance_angstrom": 1.515}, "C": {"number": 0.093, "median_distance_angstrom": 1.516}}}, "notes_on_the_results": {"remarks": ["1 of the 6 melts ended with crystallites or stacked layers, and is left out.", "Cell 2 gave no elastic constants. The learned potential, which proposes the ions' moves, kept sliding into other minima.", "Cell 4 gave no response to a field. Its ε∞ was very uneven or far too large, as a level in the gap can make it, and is left out.", "HSE06's highest filled and lowest empty levels at Γ, which may be a defect's, lie 1.49, 1.11, 2.06, 0.87 eV apart in the cells. It puts the six levels on each side of the gap 0.68 eV further apart, on average, than r²SCAN does.", "The cells' own indices are 2.874, 2.865, 3.054.", "These cells' mean spectrum absorbs at the index's wavelength (α is about 100,000 cm⁻¹), so that figure is the real part."]}, "run_times": ["melt and quenches on learned NEPs in LAMMPS, and an anneal on PET-MAD-S 1.6, 6 runs (100 atoms): 8,362 to 11,334 s each on 4 vCPUs (AMD EPYC).", "r²SCAN+rVV10 relaxation in VASP, 5 runs (100 atoms): 341 to 1,045 s each on 16 vCPUs (AMD EPYC, Intel Xeon).", "r²SCAN response to a field in VASP, 4 runs (100 atoms): 342 to 1,012 s each on 16 vCPUs (AMD EPYC, Intel Xeon).", "r²SCAN+rVV10 force constants in VASP, 4 runs (100 atoms): 253 to 649 s each on 16 vCPUs (AMD EPYC, Intel Xeon).", "r²SCAN+rVV10 elastic constants in VASP, 4 runs (100 atoms): 472 to 767 s each on 16 vCPUs (AMD EPYC, Intel Xeon).", "HSE06 levels in VASP, 4 runs (100 atoms): 39 to 70 s each on 16 vCPUs (AMD EPYC, Intel Xeon).", "r²SCAN optical spectrum in VASP, 4 runs (100 atoms): 222 to 294 s each on 16 vCPUs (AMD EPYC).", "r²SCAN+rVV10 elastic constants in VASP, with no result: 363 s on 16 vCPUs (AMD EPYC)."]}